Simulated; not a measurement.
{"formula": "WMoO6", "space_group": "Amm2", "property": "surface energy and band edges", "of": {"face": "(1 1 1)", "terminations": ["half a plane of O, with O at 0.81 Å, O at 0.96 Å and W at 1.11 Å beneath it as cut", "half a plane of O, with O at 0.80 Å, O at 0.96 Å and Mo at 1.13 Å beneath it as cut"]}, "method": {"name": "r²SCAN on a slab", "program": "dft"}, "notes": ["The cut leaves half of one plane on each side, and a face that ends in a whole plane can have very different values.", "The cut breaks 4.6 Mo–O (1.89 to 2.21 Å) and 4.6 W–O (1.89 to 2.16 Å) bonds per nm², for the two new faces together.", "The slab's two sides differ, so its energy and stress are their means, and any pair of numbers is in the order of the terminations.", "The slab is bare and stoichiometric. A learned potential (PET-OMat) chose its cut.", "The values leave out spin–orbit coupling.", "The remaining notes are on the crystal's structure and ground state.", "The gap in r²SCAN is typically 20 to 30% too narrow, by our tests."], "caution": "Some of these results are doubtful; see the notes after them.", "structure": {"cell": {"a": 7.364, "b": 5.512, "c": 5.559}, "sites": [["W", "2a", 0, 0, 0], ["Mo", "2b", 0.5, 0, 0.1482], ["O", "4c", 0.2509, 0, 0.0693], ["O", "4d", 0, 0.2455, 0.7965], ["O", "4e", 0.5, 0.2443, 0.3425]], "relaxed_in": "r²SCAN", "starting_structure": "a calculated one from the Materials Project", "slab": {"atoms": 96, "thickness_A": 20.7, "surface_cell": {"a": 7.83, "b": 8.34, "gamma": 89.8}}}, "values": {"mean_surface_energy_J_per_m2": null, "ionisation_energy_eV": null, "electron_affinity_eV": null}, "ground_state": {"method": "r²SCAN", "program": "dft", "energy_above_hull_meV_per_atom": 7, "magnetic_order": "none"}, "notes_on_the_results": {"notes": ["As cut, the slab has an electric field inside, from a polar cut or from charge that passes between its sides, and it wasn't relaxed. Another termination of this face needn't have one. Such a field tilts a slab's levels, and makes its energy depend on its thickness. So its figures are unreliable, and none is given as a value."], "on_the_method": {"known_error": "None applies, since it gives no value."}}, "run_times": {"this_property": ["The learned potential PET-OMat, first guess at the structure, which DFT may not use (8 atoms): 8 s on 4 vCPUs (AMD EPYC).", "The learned potential PET-OMat, screening and relaxations of candidate slabs, 5 runs (at most 128 atoms): from 88 s (1 face) to 10 min (12 faces) on 16 vCPUs (AMD EPYC), summing to 21 min.", "r²SCAN single point, 10 runs: from 20 s (8 atoms, 1,904 k-points) to 5.8 min (96 atoms, 49 k-points, cell with vacuum) on 16 vCPUs (AMD EPYC), summing to 12 min.", "r²SCAN single point, 9 runs: from 11 s (8 atoms, 126 k-points) to 50 s (32 atoms, 16 k-points, cell with vacuum) on 4 vCPUs (AMD EPYC), summing to 3.6 min.", "r²SCAN relaxation in a fixed cell, 5 runs (cell with vacuum): from 20 s (48 atoms, 9 k-points, 9 steps) to 36 s (48 atoms, 9 k-points, 8 steps) on 16 vCPUs (AMD EPYC), summing to 2.5 min.", "r²SCAN single point with band energies, 2 runs (48 atoms, cell with vacuum): 35 s (12 k-points, bands at 22 k-points) and 65 s (16 k-points, bands at 28 k-points) on 16 vCPUs (AMD EPYC).", "r²SCAN single point with band energies, 2 runs (8 atoms, bands at 1 k-point): 7 s (64 k-points) and 8 s (72 k-points) on 4 vCPUs (AMD EPYC).", "HSE06 single point with band energies (8 atoms, 72 k-points, bands at 2 k-points): 11 s on 16 vCPUs (AMD EPYC).", "HSE06 single point, 2 runs (32 atoms, cell with vacuum): 4.0 min (6 k-points) and 4.7 min (9 k-points) on 16 vCPUs (AMD EPYC).", "Together these used 12 vCPU-hours.", "These runs were for 5 cuts of its faces together."]}}